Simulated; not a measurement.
{"formula": "Ti5RhSb2", "space_group": "I4/mcm", "property": "surface energy and work function", "of": {"face": "(1 1 0)", "terminations": ["2 Ti, with Sb at 0.81 Å beneath it as cut", "Ti2Sb2, with 2 Ti at 1.60 Å beneath it as cut"]}, "method": {"name": "r²SCAN on a slab", "program": "dft", "known_error": "In our r²SCAN tests on four faces of Fe and Ni, work functions were 0.25 to 1.0 eV too low, and Fe's mean surface energy matched measurement; other magnets' are untested."}, "notes": ["The slab was started in the crystal's magnetic order, and no other was tried at the face.", "The surface stress is rough: in our test on one face of a metal, it went from 0.8 to 1.9 N/m with the mesh and the thickness.", "The moments are sizes, for each element's outermost atoms, however deep those lie. Each is within a sphere whose radius is about 0.4 of its atom's shortest bond, so a change in that bond at the face changes the value by that alone.", "The cut breaks 25.8 Ti–Sb (2.74 to 3.08 Å) and 25.8 Ti–Ti (3.20 to 3.38 Å) bonds per nm², for the two new faces together.", "The slab's two sides differ, so its energy and stress are their means, and any pair of numbers is in the order of the terminations.", "The slab is bare and stoichiometric. A learned potential (PET-OMat) chose its cut and starting positions, from which r²SCAN relaxed it, with its middle held. A reconstruction may have been missed, and no other thickness was tried.", "The values leave out spin–orbit coupling."], "caution": "The crystal's structure or ground state is in some doubt; see the notes after the results.", "values": {"mean_surface_energy_J_per_m2": 1.44, "work_function_eV": [3.84, 3.96], "mean_tensile_surface_stress_averaged_over_directions_N_per_m": 0.7, "outer_atoms_move_out_from_slab_middle_A": [{"Ti": -0.27}, {"Ti": -0.23, "Sb": 0.08}], "moment_within_spheres_of_topmost_atoms_μB": [{"Ti": 0.74}, {"Ti": 0.31}], "their_moment_within_spheres_in_the_crystal_μB": [{"Ti": 0.48}, {"Ti": 0.47}]}, "structure": {"cell": {"a": 10.449, "c": 5.241}, "sites": [["Ti", "4b", 0, 0.5, 0.25], ["Ti", "16k", 0.0731, 0.2104, 0], ["Rh", "4a", 0, 0, 0.25], ["Sb", "8h", 0.1632, 0.6632, 0]], "relaxed_in": "r²SCAN", "starting_structure": "a calculated one from the Materials Project", "slab": {"atoms": 64, "thickness_A": 14.8, "surface_cell": {"a": 5.24, "b": 14.78, "gamma": 90.0}}}, "ground_state": {"method": "r²SCAN", "program": "dft", "energy_above_hull_meV_per_atom": 49, "magnetic_order": "antiferromagnetic"}, "notes_on_the_results": {"notes": ["Another cut of this face gives 1.27 J/m².", "The remaining notes are on the crystal's structure and ground state.", "DFT often gives a metal weak moments that the real one lacks, so this one's may not be real."]}, "run_times": {"this_property": ["The learned potential PET-OMat, first guess at the structure, which DFT may not use (32 atoms): 9 s on 4 vCPUs (AMD EPYC).", "The learned potential PET-OMat, screening and relaxations of candidate slabs, 3 runs (at most 96 atoms): from 95 s (1 face) to 2.8 min (7 faces) on 16 vCPUs (AMD EPYC), summing to 6.1 min.", "r²SCAN relaxation in a fixed cell, 4 runs (spin-polarised, cell with vacuum): from 2.4 min (32 atoms, 28 k-points, 6 steps) to 19 min (96 atoms, 16 k-points, 8 steps) on 16 vCPUs (AMD EPYC), summing to 33 min.", "r²SCAN relaxation in a fixed cell (96 atoms, 16 k-points, spin-polarised, cell with vacuum, 8 steps): 15 min on 32 vCPUs (AMD EPYC).", "r²SCAN single point, 8 runs (spin-polarised): from 2.2 min (32 atoms, 66 k-points, cell with vacuum) to 17 min (96 atoms, 30 k-points, cell with vacuum) on 16 vCPUs (AMD EPYC), summing to 58 min.", "Together these used 34 vCPU-hours.", "These runs were for 5 cuts of its faces together."]}}